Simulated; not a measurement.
{"formula": "Ni4IrSn", "space_group": "C2/m", "property": "Mössbauer parameters", "of": {"nucleus": "193Ir"}, "method": {"name": "r²SCAN", "program": "dft", "known_error": "These runs use the DFT code's usual PAW data, as the ground state did."}, "notes": ["The hyperfine field rests on the calculated magnetic order, leaves out its orbital and dipolar parts, which can be as large, and isn't given as a value. It has hardly been tested at this nucleus, and may be several times off.", "Spin–orbit coupling is left out, which can move the gradients at and beside Ir and Sn. In our tests it moved some heavy elements' by next to nothing, and Bi's in Bi₂Se₃ by over half.", "The gradients are those of the magnetic state, whose order, uneven filling of the orbitals or slight distortion can give a site a gradient or an asymmetry that the structure's symmetry forbids."], "caution": "The crystal's structure or ground state is in some doubt; see the notes after the results.", "values": {"sites": {"Ir": {"isomer_shift_mm_per_s": 0.26, "quadrupole_splitting_mm_per_s": 0.5, "Vzz_1e21_V_per_m2": 2.96, "asymmetry": 0.74, "Vzz_axis": "along b (towards a neighbouring Ni)", "contact_hyperfine_field_T": null}}}, "structure": {"cell": {"a": 4.49, "b": 7.807, "c": 4.465, "beta": 105.74}, "sites": [["Ni", "4g", 0, 0.324, 0], ["Ni", "4h", 0, 0.1669, 0.5], ["Ir", "2a", 0, 0, 0], ["Sn", "2d", 0, 0.5, 0.5]], "relaxed_in": "r²SCAN", "starting_structure": "a calculated one from the Alexandria database"}, "ground_state": {"method": "r²SCAN", "program": "dft", "energy_above_hull_meV_per_atom": 71, "magnetic_order": "antiferromagnetic", "kind_of_order_is_decided_in_this_method": false}, "notes_on_the_results": {"notes": ["The parameters are for atoms at rest. Velocities are for the γ ray of 73 keV. The splitting has the sign of eQVzz, for the ground level's tabulated quadrupole moment Q of +751 mb (Stone, IAEA, INDC(NDS)-0833, 2021).", "At Ir the calculation gives a contact hyperfine field of size 19.0 T.", "By Löwdin's projections in the DFT code, Ir's d orbitals hold 8.13 electrons, and dxy + dx²−y² − (dxz + dyz)/2 − dz² is +0.14, with z along the axis of Vzz. These counts move charge from anions to cations, so they compare only between sites with like neighbours, and to about 0.03 electron. A positive imbalance makes Vzz more positive, but uneven p orbitals, which aren't counted, often outweigh it.", "The isomer shift is against Ir metal, from the density at the nucleus by a straight line that is fitted to the measured shifts of 7 sites. So few sites make the known error itself unsure, and five of them are complex ions, which we calculated in salts of our own choice.", "The remaining notes are on the crystal's structure and ground state.", "The magnetic order is undecided, since the lowest states are too close to rank with confidence. DFT often gives a metal weak moments that the real one lacks, so this one's may not be real.", "The moments vanish in a run with spin–orbit coupling, so the magnetic order that is given may exist only without it."]}, "run_times": {"this_property": ["r²SCAN single point with electric field gradients (12 atoms, 1,152 k-points, spin-polarised): 1.8 min on 16 vCPUs (Intel Xeon).", "r²SCAN single point with electric field gradients on a coarser k-mesh as a check (12 atoms, 675 k-points, spin-polarised): 2.0 min on 16 vCPUs (Intel Xeon).", "r²SCAN single point (12 atoms, 675 k-points, spin-polarised): 53 s on 16 vCPUs (AMD EPYC).", "Together these used 75 vCPU-minutes."]}}